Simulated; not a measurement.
{"formula": "Pd(SO4)2", "space_group": "C2/m", "property": "quasiparticle band gap", "method": {"name": "G₀W₀ from r²SCAN, without phonons or spin–orbit coupling, but for the values that name the coupling", "program": "dft", "known_error": "In our tests on nine compounds of Fe, Co, Ni, Ru or Pt without moments, whose gaps are under 3 eV, G₀W₀ from r²SCAN missed the measured gap by 0.25 eV on average, and was usually too wide."}, "notes": ["For the gap with spin–orbit coupling, each band edge is moved as the coupling moves it in r²SCAN.", "Excitons absorb light below this gap: by some tens of meV in a covalent semiconductor, by up to several tenths of an eV in an oxide, and by 1 to 4 eV where molecular ions or separate groups, such as NO₂⁻ or VO₄³⁻, hold them.", "The DFT code gives the quasiparticle levels, and our own scripts extrapolate them in plane waves and k-points and interpolate them onto a denser mesh of k-points.", "Coordinates of k are in the reciprocal axes of the conventional cell."], "caution": "Some of these results are doubtful; see the notes after them.", "values": {"band_gap_eV": 3.37, "gap_type": "indirect", "valence_top_at": "zone-boundary point k = (1, 0, 0)", "conduction_bottom_at": "zone-boundary point k = (1, 0, −0.5)", "least_direct_gap_eV": 3.6, "least_direct_gap_at": "zone-boundary point k = (1, 0, −0.5)", "numerical_error_eV": 0.07, "quasiparticle_weight_at_valence_top": 0.71, "quasiparticle_weight_at_conduction_bottom": 0.73, "gap_between_the_same_states_in_r²SCAN_eV": 1.6, "gap_between_the_same_states_with_bare_exchange_eV": 11.2, "band_gap_with_spin_orbit_eV": 3.38, "least_direct_gap_with_spin_orbit_eV": 3.61}, "structure": {"cell": {"a": 9.518, "b": 6.59, "c": 4.55, "beta": 100.8}, "sites": [["Pd", "2a", 0, 0, 0], ["S", "4i", 0.1966, 0, 0.6576], ["O", "4i", 0.1748, 0, 0.321], ["O", "4i", 0.3467, 0, 0.7636], ["O", "8j", 0.115, 0.1754, 0.7654]], "relaxed_in": "r²SCAN+rVV10", "starting_structure": "a calculated one from the Alexandria database"}, "ground_state": {"method": "r²SCAN+rVV10", "program": "dft", "energy_above_hull_meV_per_atom": 0, "band_gap_eV": 1.58, "magnetic_order": "none"}, "notes_on_the_results": {"notes": ["G₀W₀ starts from r²SCAN without rVV10, whose gap on this structure is 1.59 eV.", "In r²SCAN+rVV10 the valence-band top is at Γ, where G₀W₀'s band is too near its own top to tell which is higher.", "On 64 k-points, with the screening and the empty bands cut off at 100 eV, G₀W₀'s gap is an unconverged 3.27 eV. Extrapolating the mesh, from 32 and 64 points, changes that by −0.02 eV. Extrapolating the basis, by runs with harder PAW files and cutoffs of up to 260 eV on a coarser mesh, and by a remainder that is fitted to higher cutoffs in small cells, changes it by +0.12 eV. The numerical error is about ±0.07 eV, mostly from the basis.", "G₀W₀ more than doubles r²SCAN's gap, so it depends more than usual on that start. In our tests on 14 such crystals, a start from HSE06 gave 0.1 to 1.3 eV more, with a median of 0.45.", "Spin–orbit coupling changes r²SCAN's gap by under 0.02 eV.", "The remaining notes are on the crystal's structure and ground state.", "The crystal's relaxation moved far from the starting structure.", "Learned potentials relaxed some other structures of this formula and put them higher, and DFT didn't calculate them, so one may still be lower."]}, "run_times": {"this_property": ["G₀W₀@r²SCAN quasiparticle energies with their ground state, 5 runs (11 atoms): from 10 s (6 k-points, 357 bands, 100 eV screening cutoff) to 64 s (6 k-points, 1,373 bands, 260 eV screening cutoff) on 4 vCPUs (Intel Xeon), summing to 2.5 min.", "G₀W₀@r²SCAN quasiparticle energies with their ground state (11 atoms, 64 k-points, 357 bands, 100 eV screening cutoff): 10 s on 16 vCPUs (Intel Xeon).", "r²SCAN+rVV10 single point with band energies (11 atoms, 64 k-points, bands at 22 k-points): 11 s on 4 vCPUs (Intel Xeon).", "r²SCAN single point, 2 runs (11 atoms): 8 s (64 k-points) and 20 s (288 k-points) on 4 vCPUs (AMD EPYC).", "r²SCAN single point with band energies (11 atoms, 64 k-points, bands at 137 k-points): 7 s on 16 vCPUs (AMD EPYC).", "r²SCAN single point with band energies (11 atoms, 64 k-points, bands at 21 k-points): 11 s on 4 vCPUs (AMD EPYC).", "r²SCAN+SOC single point with band energies (11 atoms, 64 k-points, with a search for the band edges over many further k-points): 11 s on 16 vCPUs (Intel Xeon).", "Together these used 21 vCPU-minutes."]}}